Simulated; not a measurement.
{"formula": "LiTiV2O6", "space_group": "P1", "property": "magnetic ordering temperature, exchange couplings and magnons", "method": {"name": "r²SCAN+U (U = 1.4 eV on Ti and 1 eV on V) fit to collinear orders' energies, with a classical Monte Carlo", "program": "The DFT code and UppASD 6.0.2", "known_error": "On oxides and fluorides with a U it was mostly too low, and came within a quarter of the measured ordering temperature for 7 of 9 in our first test but only 1 of 11 in a second, where it gave 0.1 to 2 times the measured one, and it was far too high for a ferromagnetic iodide."}, "notes": ["The couplings are from the energies of collinear orders, with the relaxed crystal held. 28 runs were made, in cells of up to 20 atoms. The k-meshes have 96 to 216 points.", "The Curie–Weiss temperature is much rougher than an ordering temperature, and can have the wrong sign where couplings compete.", "A coupling's neighbours are the number of such pairs that an atom of its first site has, on average.", "With a U the couplings and magnons may still be too strong. Classical spins order too low, which can hide that in the temperature.", "An element's sites are numbered as they come in the structure.", "The remaining notes are on the crystal's structure and ground state.", "In our tests on oxides, the gap in r²SCAN with a U missed measured ones by 0.5 eV on average, and was about as often too wide as too narrow.", "r²SCAN+U can choose the wrong magnetic order, or give one to a crystal that really has none."], "caution": "Some of these results are doubtful; see the notes after them.", "structure": {"cell": {"a": 4.962, "b": 4.988, "c": 5.383, "alpha": 62.99, "beta": 63.1, "gamma": 60.96}, "sites": [["Li", "1a", 0, 0, 0], ["Ti", "1a", 0.491, 0.5176, 0.4861], ["V", "1a", 0.2051, 0.2129, 0.3596], ["V", "1a", 0.7016, 0.7143, 0.8728], ["O", "1a", 0.1083, 0.8093, 0.6517], ["O", "1a", 0.3307, 0.5828, 0.1664], ["O", "1a", 0.4198, 0.1282, 0.6441], ["O", "1a", 0.5787, 0.926, 0.1684], ["O", "1a", 0.7936, 0.4452, 0.6485], ["O", "1a", 0.9334, 0.3268, 0.1727]], "relaxed_in": "r²SCAN+U (U = 1.4 eV on Ti and 1 eV on V)", "starting_structure": "a calculated one from the Alexandria database"}, "values": {"curie_temperature_K": 88, "mean_field_temperature_K": 136, "curie_weiss_temperature_K": 108, "model_keeps_the_order": true, "magnon_bandwidth_meV": 105, "spin_wave_stiffness_meV_Å2": 82, "exchange_stiffness_pJ_per_m": 0.99, "mean_spins_with_what_they_induce_μB": {"V1": 1.0, "V2": 2.0}, "chief_couplings": [{"pair": "V1–V2", "distance_Å": 3.65, "neighbours": 1, "J_meV": 10.2}, {"pair": "V1–V2", "distance_Å": 3.65, "neighbours": 1, "J_meV": 9.3}, {"pair": "V1–V2", "distance_Å": 3.65, "neighbours": 1, "J_meV": 7.0}, {"pair": "V1–V2", "distance_Å": 3.69, "neighbours": 1, "J_meV": 4.1}, {"pair": "V1–V2", "distance_Å": 3.72, "neighbours": 1, "J_meV": 5.1}, {"pair": "V1–V2", "distance_Å": 3.75, "neighbours": 1, "J_meV": -0.9}, {"pair": "V1–V1", "distance_Å": 5.05, "neighbours": 2, "J_meV": 0.7}, {"pair": "V1–V1", "distance_Å": 5.42, "neighbours": 2, "J_meV": -0.5}]}, "ground_state": {"method": "r²SCAN+U", "program": "dft", "energy_above_hull_meV_per_atom": 31, "magnetic_order": "ferromagnetic"}, "notes_on_the_results": {"notes": ["They are fitted to E = −Σ J e·e over pairs of unit vectors, so a positive J favours parallel spins. There are 16 couplings, out to 5.4 Å, which take in those of longer bonds. Of the couplings, 8 are too small to tell from none, and taken as none. The fit has no separate term for 2 bonds within that reach, the shortest at 5.43 Å, so their couplings are either missing or taken in by others. The fit misses the energies by 0.38 meV per spin, where those energies span 35 meV per spin. With only 7 of the couplings it misses by 0.45, so the others may be standing in for something else, and the results are rough.", "All of one atom's couplings add up to: V1 +35.2, V2 +34.9 meV.", "In the model this order is stable against every small turn, so no spiral, canting or other order lies lower.", "The magnons are from linear spin-wave theory without anisotropy. Their stiffness is the geometric mean of three principal values that run from 37 to 140 meV Å².", "With the same couplings, quantum spins that all had one S would have mean-field and Curie–Weiss temperatures (S + 1)/S times as large as these classical ones. But the model's moments differ in size, and if the real spins do too, no such factor holds."]}, "run_times": {"this_property": ["r²SCAN+U single point, 28 runs (spin-polarised): from 6 s (10 atoms, 6×6×6 k-mesh) to 86 s (20 atoms, 96 k-points) on 16 vCPUs, summing to 19 min.", "UppASD, classical Heisenberg Monte Carlo temperature scan with the model's ground state and spin waves (2 spins and 8 couplings per cell, supercells of some thousands of spins): 16 s on 16 vCPUs (AMD EPYC).", "Together these used 5.0 vCPU-hours."]}}